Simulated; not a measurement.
{"fragment": "Ru(acac)2(CO)", "formula": "RuC11H14O5", "abbreviations": {"acac": "acetylacetonate, C5H7O2"}, "face": "RuAl(110)", "about": "Part of a network of reactions for the thermal atomic layer deposition of RuAl on itself. The slab was cut from the crystal at rev-vdW-DF2's lattice (a = 2.993 Å), and is 6.3 Å thick, with its lowest 50% of atoms held and Al and Ru outermost. In rev-vdW-DF2 its surface energy is 42% above that of the lowest face that was tried, (100), at chemical potentials midway between those of the film's equilibria with its two neighbouring solids. In rev-vdW-DF2's tests of this slab with Cl, CO and an adatom, a finer k-mesh than the energies' moved an energy of adsorption by up to 0.007 eV (0.4%), a wider cell (where the site was the same) by 0.01 eV (0.6%), and more held layers by 0.05 eV (2.7%), where the percentages are of those energies' mean size. The clean slab has no moment in rev-vdW-DF2, but r²SCAN+rVV10 has a magnetic state that is 1 meV an atom lower, which isn't used.", "method": "Plane-wave PAW DFT. rev-vdW-DF2 made the structures and vibrations, from starts that learned potentials proposed, and r²SCAN+rVV10, optB88-vdW and RPBE are single points on those structures. optB88-vdW is close kin to rev-vdW-DF2, so their agreement shows little, and RPBE has no dispersion, so it binds large fragments too weakly. A star marks what is adsorbed. Each fragment is alone in its cell on a clean face, where a film that grows is crowded and rough. Energies are electronic, with no zero-point energy unless they say so. The slab is Al56Ru56, with its lowest 56 atoms held, in a cell of 1.77 nm² by 25 Å, with a dipole correction. Its k-mesh is 2×2 shifted for structures and 3×3 shifted for energies, which are extrapolated from a Gaussian smearing of 0.2 eV. Each energy had a search for lower electronic states. rev-vdW-DF2's also tested for a magnet, and the other methods have spin only where it found one. Free molecules and solids were relaxed in rev-vdW-DF2 too, in cells and meshes of their own, and each method has one cutoff for them and the slab. Atoms count as bonded within 1.22 times the sum of their covalent radii plus 0.1 Å, and hollows of different stacking aren't told apart. Wavenumbers are with the slab held still, so by the reduced mass the stretch of a bond to one of its atoms is too low, by up to about half where that atom is much the lighter.", "search": "The learned potential PET-MAD relaxed 112 starts, which were made by docking it at random sites. It then tried 96 changes to the lowest. Another learned potential relaxed 144 more starts. DFT relaxed 4 of the proposed structures.", "known_errors": ["Against 9 binding energies of H, O and small molecules on Ru, Rh and Ir, derived from measurements, the mean absolute error was 0.33 eV (29% of the mean size) in rev-vdW-DF2, 0.49 (43%) in r²SCAN+rVV10, 0.33 (29%) in optB88-vdW and 0.29 (25%) in RPBE. In rev-vdW-DF2, all of them were too strong. RPBE's error is mostly that of NH₃ and two alkanes, which it binds too weakly or not at all. In rev-vdW-DF2, 7 differences between them of over 0.2 eV (0.61 on average) were 25% off, and 100% had the right sign. So rev-vdW-DF2 missed our pass mark (0.2 eV and 25%, with differences under 50% off and 85% right in sign). Trends between faces are barely tested. No measured case had a halogen, a precursor or a large ligand, or was on Mo or a compound.", "In all 26 whole reactions that were checked against tabulated enthalpies (of metal halides, carbonyls and RuO₄), all four methods put the way from the gaseous precursor to the film too far uphill, by a mean 1.6 to 1.9 eV a molecule (47% to 57% of the mean size). Their spread doesn't show this error, and how it's shared among the steps is unknown.", "A random 75 early fragments were searched again, about three times as hard and from another seed. In rev-vdW-DF2 that found a state over 0.1 eV lower (3% of a mean formation energy) in 6 of them, by at most 0.8 eV. The larger ones among them had had about 50 to 65 starts on PET-MAD, where later ones have 112."], "first_starts_that_became_something_else_on_PET-MAD": {"Ru(CH3C(O)CC(CH3)O)(acac)(CO)* + H*": 3, "Ru(acac)2* + CO*": 3, "Ru(acac)(CO)* + acac*": 2, "RuH(CH3C(O)CC(CH3)O)(acac)* + CO*": 1, "others": 1}, "formation_energy_eV": {"reaction": "Ru(solid) + 11 CH4(g) + 5 H2O(g) → Ru(acac)2(CO)* + 20 H2(g)", "rev-vdW-DF2": 9.39, "r²SCAN+rVV10": 10.45, "optB88-vdW": 8.99, "RPBE": 14.79, "range": "5.80 eV, 53% of their mean size (1.46 eV without RPBE)", "signs": "agree"}, "in_rev-vdW-DF2": {"bonded": "Ru to 1 Al and 2 Ru; C to 1 Ru (×6); O to 1 Al (×2); O to 2 Al and 1 Ru", "bonds_to_the_slab_Å": {"Ru1–Ru(s)": [2.43, 2.8], "Ru1–Al(s)": [2.58], "C8–Ru(s)": [2.31], "C10–Ru(s)": [2.18], "O15–Al(s)": [1.98], "C20–Ru(s)": [2.32], "O21–Al(s)": [1.89], "C22–Ru(s)": [2.16], "C24–Ru(s)": [2.16], "O29–Al(s)": [2.0, 2.34], "O29–Ru(s)": [2.14], "C30–Ru(s)": [1.95]}, "own_bonds_Å": {"C2–C6": 1.5, "Ru1–O7": 2.06, "C6–O7": 1.28, "C6–C8": 1.44, "C8–C10": 1.45, "C10–C11": 1.51, "Ru1–O15": 2.02, "C10–O15": 1.41, "C16–C20": 1.51, "Ru1–O21": 2.28, "C20–O21": 1.42, "C20–C22": 1.45, "C22–C24": 1.48, "C24–C25": 1.51, "C24–O29": 1.37, "Ru1–C30": 2.09, "C30–O31": 1.19}, "bader_charge_e": -2.53, "bader_charges_e": {"Ru1": 0.63, "C2": 0.01, "C6": 0.76, "O7": -1.1, "C8": -0.15, "C10": 0.36, "C11": 0.03, "O15": -1.15, "C16": 0.03, "C20": 0.3, "O21": -1.24, "C22": -0.12, "C24": 0.45, "C25": 0.03, "O29": -1.23, "C30": 0.68, "O31": -1.11}, "work_function_eV": {"clean": 4.91, "with_it": 4.25}, "d_band_centre_of_the_bonded_atoms_when_clean_eV": -0.83, "largest_move_of_a_slab_atom_Å": 0.31, "poses_and_their_eV_above_it_on_the_structures_mesh": [["Ru to 1 Al and 2 Ru; C to 1 Ru (×6); O to 1 Al (×2); O to 2 Al and 1 Ru", 0.0], ["Ru to 2 Al and 2 Ru; C to 1 Ru (×5); O to 1 Al (×2); C to 1 Al and 1 Ru; O to 1 Al and 1 Ru", 0.2], ["Ru to 2 Al and 2 Ru; C to 1 Ru (×5); O to 1 Al; O to 1 Al and 1 Ru", 0.22], ["Ru to 2 Al and 2 Ru; C to 1 Ru (×5); O to 1 Al (×2); O to 1 Ru; C to 1 Al and 1 Ru; O to 1 Al and 1 Ru", 0.3]], "structure_Å": "Ru1 0.00 0.00 1.98; C2 -4.02 -0.51 3.54; H3 -4.01 -1.58 3.28; H4 -3.95 -0.43 4.64; H5 -4.96 -0.05 3.21; C6 -2.82 0.17 2.93; O7 -1.73 -0.49 2.99; C8 -2.99 1.51 2.44; H9 -3.91 1.98 2.79; C10 -1.91 2.43 2.13; C11 -1.81 3.73 2.89; H12 -2.80 4.22 2.99; H13 -1.12 4.44 2.37; H14 -1.39 3.54 3.89; O15 -0.60 1.92 1.95; C16 0.00 -3.93 2.99; H17 -1.03 -3.75 2.64; H18 0.12 -3.37 3.94; H19 0.12 -5.00 3.19; C20 1.03 -3.44 2.00; O21 0.81 -2.10 1.60; C22 2.40 -3.88 2.12; H23 2.54 -4.76 2.77; C24 3.59 -3.01 2.04; C25 4.60 -3.06 3.16; H26 4.14 -2.67 4.08; H27 4.93 -4.09 3.34; H28 5.48 -2.44 2.92; O29 3.38 -1.77 1.50; C30 1.98 0.67 1.97; O31 2.51 0.85 3.03; Al(s) -0.58 1.56 0.00; Ru(s) -0.65 -1.11 -0.09; Ru(s) 1.88 0.71 0.03; Ru(s) -3.05 2.33 0.27; Ru(s) 1.84 -4.57 0.15; Al(s) 1.94 -1.83 0.11; Ru(s) 4.39 -2.96 0.03; Al(s) 4.34 -0.22 0.02"}, "run_times": ["a search for a fragment's poses with the learned potential PET-MAD (143 atoms): 1,176 s on 16 vCPUs (Intel Xeon).", "relaxations with a learned potential, and not DFT (143 atoms): 54 s on one shared H100.", "rev-vdW-DF2 relaxation of a slab, 5 runs (112 to 143 atoms): 59 to 659 s each on 16 vCPUs (AMD EPYC, Intel Xeon).", "rev-vdW-DF2 single point on a slab, with a search for lower electronic states, 3 runs (112 to 143 atoms): 43 to 1,091 s each on 16 vCPUs (AMD EPYC, Intel Xeon).", "r²SCAN+rVV10 single point on a slab, with a search for lower electronic states, 2 runs (112 to 143 atoms): 177 to 289 s each on 16 vCPUs (AMD EPYC).", "optB88-vdW single point on a slab, with a search for lower electronic states, 2 runs (112 to 143 atoms): 96 to 302 s each on 16 vCPUs (AMD EPYC, Intel Xeon).", "RPBE single point on a slab, with a search for lower electronic states, 2 runs (112 to 143 atoms): 69 to 337 s each on 16 vCPUs (AMD EPYC, Intel Xeon).", "rev-vdW-DF2 force constants of an adsorbate by finite differences in the DFT code, 6 runs (143 atoms): 809 to 2,746 s each on 16 vCPUs (AMD EPYC, Intel Xeon)."]}